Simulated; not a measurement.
{"formula": "Pd3InP", "space_group": "P1", "property": "plasma frequency and Fermi velocity", "method": {"name": "r²SCAN", "program": "The DFT code and BoltzTraP2 26.3.1", "known_error": "In our tests on 28 metals, its plasma frequencies missed the measured ones by 13% in the median and were mostly too high, most of all in the magnets Fe and FeSn, at 1.7 and 2.6 times the measured."}, "notes": ["BoltzTraP2 interpolated the bands from 632 irreducible k-points. The sums over the Fermi surface are at 300 K, without spin–orbit coupling. The plasma frequency is Drude's, unscreened. All electrons are taken to have one mean free path λ, which isn't calculated. Correlations that make electrons heavier are left out."], "caution": "The crystal's structure or ground state is in some doubt; see the notes after the results.", "values": {"plasma_frequency_eV": 3.1, "rms_fermi_velocity_1e5_m_per_s": 4.99, "resistivity_times_mean_free_path_1e-16_ohm_m2": 27.6, "lowest_plasma_frequency_eV": 2.67, "highest_plasma_frequency_eV": 3.63, "resistivity_times_mean_free_path_along_best_axis_1e-16_ohm_m2": 21.0, "resistivity_times_mean_free_path_along_worst_axis_1e-16_ohm_m2": 35.1}, "structure": {"cell": {"a": 4.636, "b": 5.533, "c": 6.604, "alpha": 83.93, "beta": 86.22, "gamma": 89.12}, "sites": [["Pd", "1a", 0, 0, 0], ["Pd", "1a", 0.021, 0.2994, 0.3565], ["Pd", "1a", 0.0881, 0.8515, 0.5914], ["Pd", "1a", 0.115, 0.508, 0.9499], ["Pd", "1a", 0.6258, 0.7531, 0.3363], ["Pd", "1a", 0.6599, 0.321, 0.7194], ["In", "1a", 0.5383, 0.2382, 0.1568], ["In", "1a", 0.5755, 0.793, 0.7959], ["P", "1a", 0.1348, 0.71, 0.2665], ["P", "1a", 0.1706, 0.2435, 0.6897]], "relaxed_in": "r²SCAN", "starting_structure": "a calculated one from the Alexandria database"}, "ground_state": {"method": "r²SCAN", "program": "dft", "energy_above_hull_meV_per_atom": 83, "magnetic_order": "none"}, "notes_on_the_results": {"notes": ["The plasma frequency is 3.63 eV at 22° from [101], 2.91 at 12° from the normal to the ac plane and 2.67 at 4° from [10−1], with a root mean square of 3.10. On their own k-mesh, these sums have 0.25 states per eV and atom at the Fermi level.", "The resistivity times λ is 21.0 × 10⁻¹⁶ Ω m² at 18° from [101], 30.8 at 8° from the normal to the ac plane and 35.1 at 4° from [10−1], with a harmonic mean of 27.6.", "The remaining notes are on the crystal's structure and ground state.", "Started from a learned potential's guess instead, DFT relaxes the crystal into another form, with space group P1 and 16.99 Å³ per atom, which is 13 meV per atom lower, and which the energy above the hull doesn't count."]}, "run_times": {"this_property": ["r²SCAN single point with band energies, 3 runs (10 atoms, 280 k-points): from 19 s (bands at 320 k-points) to 70 s (bands at 632 k-points) on 16 vCPUs, summing to 2.1 min.", "BoltzTraP2, band interpolation and Boltzmann transport, 2 runs (10 atoms, 5 bands): 4 s (226 irreducible k-points) and 6 s (632 irreducible k-points) on 4 vCPUs (Intel Xeon).", "Together these used 35 vCPU-minutes."]}}